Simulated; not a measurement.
{"property": "core-level binding energies and their shifts (XPS)", "surface": "hydroxylated monoclinic HfO₂(001), with 7.6 bridging OH per nm²", "species": "What this step leaves on the surface.", "step": "Later ligand exchange, on hydroxylated monoclinic HfO₂(001), with 7.6 bridging OH per nm²: first HfCl₄ binds at O–H and loses Cl as HCl; then the grafted group loses Cl as HCl to another O–H; and in this step the grafted group loses Cl as HCl to another O–H", "equation": "O–H* + (O)₂HfCl₂* → (O)₃HfCl* + HCl", "notation": "A star marks what is bound to the surface. The atoms before a grafted atom count the surface's hydrogens that its ligands have taken, and it may be bonded to more.", "molecules": ["HfCl₄, hafnium tetrachloride", "HCl, hydrogen chloride"], "structure_from": "r²SCAN+rVV10 in our DFT code relaxed it, after a search with a learned potential. In that functional the step's energy is +1.88 eV, where a negative one is downhill. That doesn't show that the step occurs, and the product may have lower forms.", "series": ["Core levels after a step on several surfaces: first HfCl₄ binds at X–H and loses Cl as HCl; then the grafted group loses Cl as HCl to another X–H; and in this step the grafted group loses Cl as HCl to another X–H, changing the surface", "Core levels after a step on hydroxylated monoclinic HfO₂(001), with 7.6 bridging OH per nm²: first MCl₄ binds at O–H and loses Cl as HCl; then the grafted group loses Cl as HCl to another O–H; and in this step the grafted group loses Cl as HCl to another O–H, changing the central atom M", "Core levels after a step on hydroxylated monoclinic HfO₂(001), with 7.6 bridging OH per nm²: first HfL₄ binds at O–H and loses L as HL; then the grafted group loses L as HL to another O–H; and in this step the grafted group loses L as HL to another O–H, changing the ligand L", "Core levels after a step on hydroxylated monoclinic HfO₂(001), with 7.6 bridging OH per nm²: HfCl₄ loses one Cl after another, the first as it arrives from the gas, changing the number of ligands already lost"], "slab": "The slab was cut from the bulk crystal, with 4 trilayers, of which the lowest is held. Water was split on it, at places that were sought with the learned potential PET-MAD and ranked in r²SCAN+rVV10. Its back has the same ending, which is held too. Here its cell has 72 O, 33 Hf, 13 H and Cl in all, on 1.06 nm², which makes 0.95 of the added species per nm².", "definition": "A binding energy is the energy that takes one electron out of that atom's core shell, with the other electrons relaxed and the nuclei held, as in the main line of an X-ray photoelectron spectrum (XPS). It counts from the clean face's vacuum level, with the substrate's own lines held where they are on the clean face, as spectra are aligned in practice. A measured spectrum counts from the sample's Fermi level, and so lies several eV lower, so it's the distances between the lines here, the substrate's included, that compare with one. A shift is this line less the other, so that a positive one is a higher binding energy. Its initial-state part is the change in the depth of the shell's Kohn–Sham level without a hole, and its final-state part is the rest, which is negative where the hole is better screened. Satellites, multiplets and vibrations are left out.", "method": "Plane-wave PAW DFT in VASP 6.6.1, in r²SCAN, HSE06 and PBEsol, all on that one structure, with a cutoff of 450 eV, real-space projectors, Gaussian smearing of 0.05 eV, the Γ point, and the Coulomb kernel cut off across the vacuum. The PAW files are O, Hf_sv_GW, H and Cl_GW. Each energy is the difference of two self-consistent total energies, with and without the hole (ΔSCF). The hole is spherical and has no spin, and the rest of the core is frozen. The runs have no spin. The electron leaves the slab. Our own classical correction turns the thin slab, with a hole in every cell, into a thick solid with one hole. It treats the hole as a charge in a layered dielectric (after Komsa and Pasquarello, Phys. Rev. Lett. 110, 095505, 2013), whose permittivity is the slab's own answer to a field in r²SCAN. With a hole the bands' fillings are held, with few or no empty bands, so VASP's warnings of too few bands and of their order are expected. The energy is minimised until a step gains under 3 meV, or for at most 16 steps (twice, if those still gain over 30), in PBEsol from the ground state's orbitals, and then in each other functional from the last one's. That aims at the state which grows out of the ground state, though where the hole pulls an empty level down, electrons can drift into it. Charges are Bader's, from critic2, and count the hole's own. They're only a rough guide to a shift, since a hole makes its atom's basin swell, and the border between two atoms of one element moves easily. So a species' gain of Bader electrons overstates what the hole draws from the slab, most of all where its atom is bonded to the surface. A bond here is a distance within about 0.4 Å of the sum of two covalent radii.", "scale": "The calculation gives only differences, so each functional is made to match one measured line of each element, which no shift depends on: Hf 4f7/2 at 14.2 eV from the Fermi level in hafnium (as given by the X-Ray Data Booklet), with HSE06 made to match r²SCAN on HfCl4 gas instead; Cl 2p3/2 at 207.39 eV in HCl gas (as given by Beach, 1985); O 1s at 539.9 eV in H2O gas (as given by Ozaki et al., 2016). ", "known_errors": "Our lab check was on OH, water and small molecules on oxides, half of them on TiO₂. r²SCAN missed 14 measured shifts between two lines of one element in one sample by 0.30 eV on average, or 11% of their mean size (HSE06 by 0.31 eV and PBEsol by 0.29 eV), and by 1.1 at most, and had the right sign in 14 of the 14 of 0.2 eV or more. It missed 4 distances between lines of unlike elements by 0.34 eV on average, or 0.16% (HSE06 by 0.26 eV and PBEsol by 0.53 eV), and by 0.5 at most. That met our own marks. It had no case like this one, with such a species on this sort of substrate, so these values' errors may be larger. A transition metal's own line in a compound is less sure: r²SCAN missed 6 measured shifts of Ti, Cr, Fe and Co between gases by 0.45 eV on average, or 18% (HSE06 by 0.30 eV). The scale of Hf is set in a metallic crystal, and carries over to other materials less well. On such scales r²SCAN's binding energies of gases were off from measurements by -0.1 to +0.1 eV for Sn, -1.2 to -0.3 eV for Ti, -1.1 to -0.3 eV for Cr, +0.3 to +0.4 eV for Fe and +0.2 to +0.9 eV for Co (at most 0.3%), and no other element was tested. A distance between such a line and another element's has that error too, and shifts between like compounds should be surer. On the molecules by which we chose the PAW files, r²SCAN's shifts differed on average from those of all-electron PySCF, whose whole core relaxes, by 0.04 eV for Hf (2%; 3 molecules; 0.25 eV in the final-state part alone), 0.09 eV for Cl (3%; 7 molecules; 0.03 eV in the final-state part alone) and 0.03 eV for O (2%; 8 molecules; 0.05 eV in the final-state part alone). In tests on a few insulators and semiconductors, a line moved by 0.03 eV on average and 0.16 at most with the holes twice as far apart, at the same coverage (21 holes, in PBEsol); by 0.03 eV on average and 0.10 at most with a thicker slab (9 holes, in PBEsol); by 0.01 eV on average and 0.08 at most with a finer k-mesh (15 holes, in PBEsol); by 0.03 eV on average and 0.13 at most with a cutoff of 600 eV and exact projectors (9 holes, in r²SCAN). Between our thin slabs of one compound, the distance of the substrate's own lines from each other varies by up to about 0.4 eV (0.7 in SrTiO₃). No shift of a surface species from a free molecule was checked against measurements, and such a one also has the error of the face's vacuum level. The lines are for this coverage, and include the field of the species in the other cells. In three PBEsol tests outside metals, a quarter of the coverage moved a line by 0.14 to 0.37 eV, or 14 to 27% of the species' change to the vacuum level. A line also depends on its structure: bonds 0.02 Å shorter moved one molecule's Hf 4f by 0.22 eV.", "not_calculated": "The lines of 1 further sort of atom in or beside the species.", "substrate": {"about": "Its own lines are of a hole on one atom near the clean slab's middle, which is only 5 Å under its outermost atoms, moved by their initial-state shifts to the mean of that element's atoms there.", "binding_energy_eV": {"Hf 4f7/2": {"r²SCAN": 21.39, "HSE06": 21.39, "PBEsol": 21.0}, "O 1s": {"r²SCAN": 535.3, "HSE06": 535.31, "PBEsol": 535.4}}, "standard_deviation_of_those_atoms'_levels_in_r²SCAN_eV": {"Hf": 0.03, "O": 0.16}, "electronic_permittivity_in_the_slab's_middle_in_r²SCAN": 4.3, "change_of_the_vacuum_level_from_the_clean_face's_in_r²SCAN_eV": 0.87}, "lines": [{"line": "Hf 4f7/2", "atom": "Hf1", "which_is": "Hf in ClHf, bonded to Cl, and to 4 O of the surface", "atoms_like_it_with_itself": 1, "bond_lengths_ang": {"Cl": [2.36], "surface O": [1.95, 2.02, 2.07, 2.07]}, "height_over_the_clean_face's_outermost_heavy_atom_ang": 0.9, "binding_energy_eV": {"r²SCAN": 21.05, "HSE06": 21.04, "PBEsol": 20.71}, "shifts": [{"from": "the substrate's own line", "eV": {"r²SCAN": -0.35, "HSE06": -0.35, "PBEsol": -0.29}, "initial-state_part_in_r²SCAN_eV": -0.62, "final-state_part_in_r²SCAN_eV": 0.27}, {"from": "free HfCl4's Hf bonded to 4 Cl", "eV": {"r²SCAN": -3.22, "HSE06": -3.23, "PBEsol": -3.18}, "initial-state_part_in_r²SCAN_eV": -2.18, "final-state_part_in_r²SCAN_eV": -1.04}], "in_r²SCAN": {"bader_charge_without_and_with_the_hole_e": [2.49, 2.6], "species'_gain_of_bader_electrons_with_the_hole": 0.65, "correction_for_the_hole's_images_already_included_eV": 3.27}}, {"line": "Cl 2p3/2", "atom": "Cl2", "which_is": "Cl in ClHf, bonded to Hf", "atoms_like_it_with_itself": 1, "bond_lengths_ang": {"Hf": [2.36]}, "height_over_the_clean_face's_outermost_heavy_atom_ang": 3.2, "binding_energy_eV": {"r²SCAN": 203.57, "HSE06": 203.62, "PBEsol": 203.56}, "shifts": [{"from": "free HfCl4's Cl bonded to Hf", "eV": {"r²SCAN": -2.55, "HSE06": -2.53, "PBEsol": -2.57}, "initial-state_part_in_r²SCAN_eV": -1.7, "final-state_part_in_r²SCAN_eV": -0.85}], "in_r²SCAN": {"bader_charge_without_and_with_the_hole_e": [-0.67, 0.1], "species'_gain_of_bader_electrons_with_the_hole": 0.27, "correction_for_the_hole's_images_already_included_eV": 3.65}}, {"line": "O 1s", "atom": "O3", "which_is": "surface O bonded to 2 Hf, and to Hf of the species", "atoms_like_it_with_itself": 1, "bond_lengths_ang": {"Hf": [2.04, 2.12], "species Hf": [2.07]}, "height_over_the_clean_face's_outermost_heavy_atom_ang": -0.1, "binding_energy_eV": {"r²SCAN": 534.92, "HSE06": 534.95, "PBEsol": 535.06}, "shifts": [{"from": "the substrate's own line", "eV": {"r²SCAN": -0.38, "HSE06": -0.36, "PBEsol": -0.35}, "initial-state_part_in_r²SCAN_eV": -0.54, "final-state_part_in_r²SCAN_eV": 0.16}], "in_r²SCAN": {"bader_charge_without_and_with_the_hole_e": [-1.28, -0.78], "correction_for_the_hole's_images_already_included_eV": 3.11}}, {"line": "O 1s", "atom": "O4", "which_is": "surface O bonded to 2 Hf, and to Hf of the species", "atoms_like_it_with_itself": 2, "bond_lengths_ang": {"Hf": [2.09, 2.12], "species Hf": [2.07]}, "height_over_the_clean_face's_outermost_heavy_atom_ang": -0.5, "binding_energy_eV": {"r²SCAN": 535.3, "HSE06": 535.32, "PBEsol": 535.4}, "shifts": [{"from": "the substrate's own line", "eV": {"r²SCAN": 0.0, "HSE06": 0.01, "PBEsol": 0.0}, "initial-state_part_in_r²SCAN_eV": -0.14, "final-state_part_in_r²SCAN_eV": 0.14}], "in_r²SCAN": {"bader_charge_without_and_with_the_hole_e": [-1.3, -0.78], "range_of_the_like_atoms'_initial-state_shifts_from_this_one_eV": [0.0, 0.21], "correction_for_the_hole's_images_already_included_eV": 3.11}}, {"line": "Hf 4f7/2", "atom": "Hf5", "which_is": "surface Hf bonded to 6 O", "atoms_like_it_with_itself": 1, "bond_lengths_ang": {"O": [2.01, 2.01, 2.03, 2.13, 2.16, 2.3]}, "height_over_the_clean_face's_outermost_heavy_atom_ang": -1.5, "binding_energy_eV": {"r²SCAN": 21.15, "HSE06": 21.14, "PBEsol": 20.79}, "shifts": [{"from": "the substrate's own line", "eV": {"r²SCAN": -0.24, "HSE06": -0.24, "PBEsol": -0.22}, "initial-state_part_in_r²SCAN_eV": -0.43, "final-state_part_in_r²SCAN_eV": 0.19}], "in_r²SCAN": {"bader_charge_without_and_with_the_hole_e": [2.61, 2.75], "correction_for_the_hole's_images_already_included_eV": 2.96}}, {"line": "O 1s", "atom": "O6", "which_is": "surface O bonded to H and 2 Hf", "atoms_like_it_with_itself": 1, "bond_lengths_ang": {"H": [1.0], "Hf": [2.1, 2.15]}, "hydrogen_bonds": ["donated to O, 1.61 Å from the H"], "height_over_the_clean_face's_outermost_heavy_atom_ang": -0.3, "binding_energy_eV": {"r²SCAN": 536.23, "HSE06": 536.25, "PBEsol": 536.23}, "shifts": [{"from": "the substrate's own line", "eV": {"r²SCAN": 0.92, "HSE06": 0.94, "PBEsol": 0.83}, "initial-state_part_in_r²SCAN_eV": 0.14, "final-state_part_in_r²SCAN_eV": 0.78}], "in_r²SCAN": {"bader_charge_without_and_with_the_hole_e": [-1.34, -0.82], "correction_for_the_hole's_images_already_included_eV": 3.06}}, {"line": "O 1s", "atom": "O7", "which_is": "surface O bonded to Hf, and to Hf of the species", "atoms_like_it_with_itself": 1, "bond_lengths_ang": {"Hf": [1.99], "species Hf": [1.95]}, "height_over_the_clean_face's_outermost_heavy_atom_ang": 0.7, "binding_energy_eV": {"r²SCAN": 534.42, "HSE06": 534.43, "PBEsol": 534.57}, "shifts": [{"from": "the substrate's own line", "eV": {"r²SCAN": -0.88, "HSE06": -0.88, "PBEsol": -0.83}, "initial-state_part_in_r²SCAN_eV": -0.98, "final-state_part_in_r²SCAN_eV": 0.1}], "in_r²SCAN": {"bader_charge_without_and_with_the_hole_e": [-1.22, -0.73], "correction_for_the_hole's_images_already_included_eV": 3.21}}], "agreement_of_the_functionals": {"shifts_whose_sign_they_agree_on": 7, "shifts_whose_sign_they_disagree_on": 0, "other_shifts_within_0.1_eV_of_zero_in_one_or_more": 1, "their_mean_span": "0.05 eV, or 5% of the shifts' mean size"}, "clean_face's_top_atoms'_binding_energies_in_r²SCAN_eV": ["O bonded to H and 2 Hf, 0.0 Å deep: 536.45", "Hf bonded to 6 O, 1.2 Å deep: 21.38", "Hf bonded to 7 O, 1.5 Å deep: 21.54", "O bonded to 2 Hf, 0.3 Å deep: 534.67", "O bonded to 3 Hf, 1.7 Å deep: 535.20", "O bonded to 4 Hf, 2.8 Å deep: 535.68", "O bonded to H and 2 Hf, 0.7 Å deep: 536.60"], "structure": {"about": "In Å, with z along the outward normal. The atoms with lines are numbered, and the rest of the species and the slab's nearest atoms follow.", "cell_ang": [[10.179, 0.0, 0.0], [0.0, 10.368, 0.0], [0.0, 0.0, 25.0]], "atoms": ["Hf1 0.00 0.00 0.00", "Cl2 0.36 -0.39 2.30", "O3 1.42 -1.20 -0.91", "O4 -1.06 -1.13 -1.37", "Hf5 -4.85 -2.42 -2.37", "O6 -4.26 1.11 -1.12", "O7 -1.64 1.04 -0.19", "H -4.94 0.38 -1.19", "Hf -2.45 0.35 -1.87", "O -6.50 -3.51 -2.69", "O -3.89 -3.66 -1.12", "O 1.15 1.32 -1.02", "O -5.88 -0.87 -1.57", "Hf 2.56 0.05 -2.05", "Hf 0.35 -2.42 -2.28", "O -3.27 -1.22 -3.17", "Hf -4.78 2.77 -2.38", "O -5.53 -1.72 -4.30", "O -3.71 -3.91 -3.69", "H -2.99 3.20 -0.31", "O 1.91 -1.29 -3.43", "O -3.66 1.34 -3.63", "O -1.29 1.68 -2.76", "O 1.07 -3.90 -1.15", "O -3.50 3.74 -0.93", "O -1.35 -3.56 -2.68", "O -6.52 1.75 -2.59", "O -0.49 -1.59 -4.14", "Hf -7.23 -2.81 -4.63", "Hf -2.69 -4.93 -2.05", "Hf -4.33 -0.22 -4.94"]}, "run_times": ["the ground state of a slab in VASP, in PBEsol and then r²SCAN and then HSE06, with its answer to a field (119 atoms): 4,193 s on 16 vCPUs (Intel Xeon).", "a core hole of a slab in VASP, in PBEsol and then r²SCAN and then HSE06, 7 runs (119 atoms): 961 to 1,968 s each on 16 vCPUs (AMD EPYC, Intel Xeon)."]}